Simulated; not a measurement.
{"formula": "ZnGaSb2", "space_group": "I-42d", "property": "relaxed structure and formation energy", "method": {"name": "r²SCAN+rVV10", "program": "dft"}, "notes": ["A learned potential took the relaxation's first steps, and DFT finished it. No distortion of lower symmetry was looked for, except any that an order of spins or orbitals brings, so the crystal may be unstable against one.", "The values with spin–orbit coupling rest on a further run, with no atom moved. All the others leave it out.", "The hull is built from a list of measured and predicted phases of these elements, in the same method. Most of those were relaxed by a learned potential and then loosely by DFT, which in a few left the potential's cell as it was.", "The states at the Fermi level are averaged over about 0.1 eV.", "The formation energy is relative to hcp Zn, α-Ga and rhombohedral Sb.", "Our list of phases has no other structure of this formula, so none was compared."], "values": {"formation_energy_eV_per_atom": -0.049, "energy_above_hull_meV_per_atom": 82, "cohesive_energy_eV_per_atom": 2.63, "band_gap_eV": 0.0, "states_at_fermi_level_per_eV_per_atom": 0.54, "unenhanced_sommerfeld_coefficient_mJ_per_K2_per_mol_of_atoms": 1.26, "density_g_per_cm3": 5.67, "volume_Å3_per_atom": 27.74, "magnetic_order": "none", "formation_energy_with_spin_orbit_eV_per_atom": -0.056, "band_gap_with_spin_orbit_eV": 0.0, "states_at_fermi_level_with_spin_orbit_per_eV_per_atom": 0.49, "dimensions_of_bonding": 3, "is_polar": false, "nearest_neighbours_Å": {"Zn–Sb": 2.61, "Ga–Sb": 2.64}, "neighbours": {"Zn": "4 Sb at 2.61 Å [tetrahedron]", "Ga": "4 Sb at 2.64 Å [tetrahedron]", "Sb": "2 Zn at 2.61 Å and 2 Ga at 2.64 Å"}, "lowest_mixture_of_other_formulas": [{"formula": "GaSb", "space_group": "F-43m", "share_of_atoms": 0.5, "formation_energy_eV_per_atom": -0.206, "structure_is_from": "the Materials Project"}, {"formula": "ZnSb", "space_group": "Pbca", "share_of_atoms": 0.5, "formation_energy_eV_per_atom": -0.055, "structure_is_from": "the Materials Project"}], "energy_above_that_mixture_meV_per_atom": 82}, "structure": {"cell": {"a": 6.076, "c": 12.024}, "sites": [["Zn", "4a", 0, 0, 0], ["Ga", "4b", 0, 0, 0.5], ["Sb", "8d", 0.2459, 0.25, 0.125]], "relaxed_in": "r²SCAN+rVV10", "before_relaxation": {"source": "a calculated one from the Alexandria database", "space_group": "I-42d", "cell": {"a": 6.204, "c": 12.172}, "sites": [["Zn", "4a", 0, 0, 0], ["Ga", "4b", 0, 0, 0.5], ["Sb", "8d", 0.2463, 0.25, 0.125]]}}, "notes_on_the_results": {"notes": ["No lower state came from starting with parallel or opposed spins."], "on_the_method": {"known_error": "On compounds with a large volume per atom in our tests, it missed measured formation enthalpies by 0.06 eV per atom and volumes by 1.7% on average. Its competing phases and elements may have used any of our builds. Put on one zero, their energies agreed within 0.13 meV per atom in nine of ten, but about one magnetic run in fifty ended in another state."}}, "run_times": {"relaxation_and_ground_state": ["The learned potential PET-MAD, first guess at the structure, which DFT may not use (8 atoms): 12 s on 4 vCPUs (Intel Xeon).", "r²SCAN+rVV10 single point, 7 runs (8 atoms): from 6 s (128 k-points, light settings) to 33 s (432 k-points) on 4 vCPUs (Intel Xeon), summing to 2.0 min.", "r²SCAN+rVV10 single point, 4 runs (spin-polarised, light settings): from 5 s (8 atoms, 147 k-points) to 10 s (16 atoms, 64 k-points) on 16 vCPUs (AMD EPYC), summing to 29 s.", "r²SCAN+rVV10 relaxation, 2 runs (8 atoms, 5 steps): 10 s (432 k-points) and 27 s (200 k-points) on 16 vCPUs.", "r²SCAN+rVV10 single point with band energies (8 atoms, 200 k-points, bands at 112 k-points): 7 s on 16 vCPUs (AMD EPYC).", "r²SCAN+rVV10 single point with density of states (8 atoms, 75 k-points, 600-point k-mesh for the density of states): 28 s on 4 vCPUs (Intel Xeon).", "r²SCAN+rVV10+SOC single point with density of states (8 atoms, 75 k-points, 600-point k-mesh for the density of states): 12 s on 16 vCPUs (AMD EPYC).", "Together these used 33 vCPU-minutes."]}}